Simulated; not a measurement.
{"formula": "NaCdZr2F11", "space_group": "C2/m", "property": "relaxed structure and formation energy", "method": {"name": "r²SCAN", "program": "dft", "known_error": "On oxides and halides in our tests, it missed measured formation enthalpies by 0.07 eV per atom and volumes by 1% on average. Its competing phases and elements may have used any of our builds. Put on one zero, their energies agreed within 0.13 meV per atom in nine of ten, but about one magnetic run in fifty ended in another state."}, "notes": ["The hull is built from a list of measured and predicted phases of these elements, in the same method. Most of those were relaxed by a learned potential and then loosely by DFT, which in a few left the potential's cell as it was.", "In our tests the cohesive energies of 22 transition metals missed by 0.4 eV per atom on average, and a compound carries its elements' errors in proportion.", "A label such as F1 counts that element's sites, in the structure's order.", "The formation energy is relative to bcc Na, hcp Cd, ω-Zr (lower in r²SCAN than its usual form) and F₂ molecules.", "Our list of phases has no other structure of this formula, so none was compared.", "The gap of a halide in r²SCAN is typically 25 to 35% too narrow, by our tests."], "caution": "Some of these results are doubtful; see the notes after them.", "values": {"formation_energy_eV_per_atom": -3.614, "energy_above_hull_meV_per_atom": 12, "cohesive_energy_eV_per_atom": 5.16, "band_gap_eV": 6.77, "gap_is_direct": false, "least_direct_gap_eV": 6.8, "density_g_per_cm3": 3.8, "volume_Å3_per_atom": 15.37, "magnetic_order": "none", "dimensions_of_bonding": 3, "is_polar": false, "nearest_neighbours_Å": {"Zr–F": 1.96, "Cd–F": 2.21, "Na–F": 2.23}, "neighbours": {"Na": "8 F (2 at 2.23, 2 at 2.31 and 4 at 2.75 Å) [distorted NaF₈ hexagonal bipyramid]", "Cd": "6 F (4 at 2.21 and 2 at 2.22 Å) [CdF₆ octahedron, angles 84 to 96°]", "Zr": "7 F at 1.96 to 2.15 Å [ZrF₇ pentagonal bipyramid]", "F1": "2 Zr at 2.13 Å (180° apart)", "F2": "2 Zr at 2.15 Å and 1 Na at 2.31 Å", "F3": "1 Zr at 2.02 Å and 1 Cd at 2.22 Å (Zr–F–Cd 176°)", "F4": "1 Zr at 1.96 Å and 1 Na at 2.23 Å", "F5": "1 Zr at 2.05 Å, 1 Cd at 2.21 Å (Zr–F–Cd 146°) and 1 Na at 2.75 Å"}, "shortest_distances_of_other_pairs_Å": {"Zr–Zr": 3.64, "Na–Zr": 3.92, "Na–Cd": 3.95}, "lowest_mixture_of_other_formulas": [{"formula": "Na7Zr6F31", "space_group": "R3", "share_of_atoms": 0.419, "formation_energy_eV_per_atom": -3.775, "structure_is_from": "the Materials Project"}, {"formula": "Cd5Zr3F22", "space_group": "P2_12_12", "share_of_atoms": 0.4, "formation_energy_eV_per_atom": -3.281, "structure_is_by_analogy": true}, {"formula": "ZrF4", "space_group": "P2_1/c", "share_of_atoms": 0.181, "formation_energy_eV_per_atom": -4.045, "structure_is_from": "the Materials Project"}], "energy_above_that_mixture_meV_per_atom": 12}, "structure": {"cell": {"a": 9.37, "b": 6.94, "c": 7.893, "beta": 116.1}, "sites": [["Na", "2a", 0, 0, 0], ["Cd", "2c", 0, 0, 0.5], ["Zr", "4i", 0.5035, 0, 0.7715], ["F", "2d", 0, 0.5, 0.5], ["F", "4g", 0, 0.3335, 0], ["F", "4i", 0.264, 0, 0.6506], ["F", "4i", 0.2634, 0, 0.1062], ["F", "8j", 0.0051, 0.2137, 0.2957]], "relaxed_in": "r²SCAN", "before_relaxation": {"source": "a calculated one from the Open Quantum Materials Database", "space_group": "C2/m", "cell": {"a": 8.5, "b": 6.568, "c": 7.738, "beta": 113}, "sites": [["Na", "2a", 0, 0, 0], ["Cd", "2c", 0, 0, 0.5], ["Zr", "4i", 0.4683, 0, 0.7583], ["F", "2d", 0, 0.5, 0.5], ["F", "4g", 0, 0.3193, 0], ["F", "4i", 0.2242, 0, 0.7576], ["F", "4i", 0.2806, 0, 0.1363], ["F", "8j", 0.1001, 0.2119, 0.3414]]}}, "notes_on_the_results": {"notes": ["DFT reaches this structure both by itself and after a learned potential has taken the relaxation's first steps. No distortion of lower symmetry was looked for, except any that an order of spins or orbitals brings, so the crystal may be unstable against one.", "The crystal's relaxation moved far from the starting structure.", "Through its 8 F, Na shares edges with 2 Cd and 4 Zr, and corners with 2 Zr. Through its 6 F, Cd shares edges with 2 Na, and corners with 6 Zr. Through its 7 F, Zr shares edges with 2 Na and 1 Zr, and corners with 1 Na, 3 Cd and 1 Zr.", "No moments survive from a start with parallel spins.", "The band gap is indirect, from the zone-boundary point k = (0, 0, 0.5) to the zone-boundary point k = (1, 0, 0). The least direct gap lies at the zone-boundary point k = (1, 0, 0). Here k is in the reciprocal axes of the conventional cell."]}, "run_times": {"relaxation_and_ground_state": ["The learned potential PET-MAD, first guess at the structure, which DFT may not use (15 atoms): 11 s on 4 vCPUs (AMD EPYC).", "r²SCAN single point, 2 runs (15 atoms, spin-polarised): 15 s (45 k-points) and 15 s (48 k-points) on 4 vCPUs (Intel Xeon).", "r²SCAN single point (15 atoms, 189 k-points): 6 s on 16 vCPUs (Intel Xeon).", "r²SCAN relaxation (15 atoms, 45 k-points, 6 steps): 8 s on 16 vCPUs (Intel Xeon).", "r²SCAN relaxation, 2 runs (15 atoms): 12 s (32 k-points, 2 steps) and 29 s (36 k-points, 9 steps) on 4 vCPUs (Intel Xeon).", "r²SCAN single point with band energies, 2 runs (15 atoms, 45 k-points): 10 s (bands at 108 k-points) and 13 s (bands at 79 k-points) on 16 vCPUs (Intel Xeon).", "Together these used 15 vCPU-minutes."]}}